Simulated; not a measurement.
{"formula": "MoO3", "space_group": "Pna2_1", "property": "point defect", "of": {"defect": "interstitial Mo"}, "method": {"name": "DD-RSH-CAM supercell at one k-point, with the atoms held where r²SCAN left them after a search in PBEsol, and corrected for its size", "program": "VASP 6.6.1, with our DFT code for the band gap and the permittivities, and pydefect 0.10.1 for the correction", "known_error": "This sort of defect wasn't checked systematically, but donors' levels deeper than 0.1 eV were 0.4 eV from measured ones on average, and anion vacancies' 0.2 eV."}, "notes": ["Charges from +6 to +2 were calculated, in a supercell of 64 atoms whose images lie 10.6 Å apart. There, at one mean-value k-point, away from Γ, VASP relaxed 17 defect structures with PBEsol, and then, with r²SCAN, the best at each charge that the defect held. A relaxation stops, often at its first step in the second functional, once it is predicted to gain under 4 meV more in the first or 8 meV in the second, and that gain is counted. One that runs out of steps may have up to 50 meV left. The size correction (after Kumagai and Oba) uses a static permittivity of 10 to 125 by axis.", "VASP then ran DD-RSH-CAM on four of the defect's structures and on the perfect cell, with the atoms held. Those are the states that were stable in r²SCAN or might become so, and the hybrid hasn't tested any other charge. The valence-band top is the perfect cell's highest level, moved by r²SCAN's step from its k-point to the true top, and the gap of 3.9 eV is DD-RSH-CAM's by our DFT code. DD-RSH-CAM's share of exact exchange falls from 100% at short range to 19% at long range, which is the inverse of the crystal's electronic permittivity, and is half way between at 0.4 Å. Where a band edge is made of d levels whose shell isn't full, DD-RSH-CAM's gap can be far too wide: by 1 to 3 eV in the monoxides from MnO to NiO (Liu et al., 2020, J. Phys.: Condens. Matter 32, 015502). In our tests it is 0.7 eV too wide in TiO₂, whose shell is empty, and in LiCoO₂, whose cobalt has no moment, it is 6.5 eV where HSE06 gives 4.2.", "Each charge's spin was chosen in PBEsol, at a k-point that splits degenerate levels, so a higher one may be the true one. Only its likeliest places were calculated, so a lower one may have been missed. Only the nearest neighbours are listed, so longer bonds may be left out.", "The remaining notes are on the crystal's structure and ground state.", "The gap in r²SCAN is typically 20 to 30% too narrow, by our tests."], "caution": "Some of these results are doubtful; see the notes after them.", "structure": {"cell": {"a": 5.587, "b": 5.423, "c": 7.164}, "sites": [["Mo", "4a", 0.0834, 0.006, 0], ["O", "4a", 0.0083, 0.9309, 0.2479], ["O", "4a", 0.1987, 0.2867, 0.4594], ["O", "4a", 0.2512, 0.7711, 0.5362]], "relaxed_in": "r²SCAN", "starting_structure": "a calculated one from the Alexandria database"}, "values": {"host_band_gap_eV": 3.9, "stable_charges": null, "transition_levels": [{"charges": "+6/+5", "above_valence_band_eV": 2.65, "below_conduction_band_eV": 1.25}, {"charges": "+5/+3", "above_valence_band_eV": null, "below_conduction_band_eV": null}, {"charges": "+3/+2", "above_valence_band_eV": null, "below_conduction_band_eV": null}, {"charges": "+2/+1", "above_valence_band_eV": null, "below_conduction_band_eV": null}, {"charges": "+1/0", "above_valence_band_eV": null, "below_conduction_band_eV": null}]}, "ground_state": {"method": "r²SCAN", "program": "our DFT code", "energy_above_hull_meV_per_atom": 0, "magnetic_order": "none"}, "notes_on_the_results": {"notes": ["As the Fermi level rises through the gap, the defect's charge seems to go from +6 to +5, then +3, then +2, then +1, then 0. (+6/+5) lies 2.65 eV above the valence-band top and 1.25 eV below the conduction-band bottom. (+5/+3) isn't settled: at a charge of +4, a further electron may well be held like the one before it, but this method can't show by how much. Whatever that state's energy, the charges +5 and +3 cross 3.50 eV above the valence-band top and 0.40 eV below the conduction-band bottom. The charge of +3 may not be stable at all, since the state at a charge of +4 may lie lower. (+3/+2) isn't settled: at a charge of +2, a further electron may well be held like the one before it, but this method can't show by how much. (+2/+1) isn't settled: at a charge of +2, a further electron may well be held like the one before it, but this method can't show by how much. (+1/0) isn't settled: at a charge of +1, a further electron may well be held like the one before it, but this method can't show by how much. It isn't known whether the defect can turn negative.", "Counting from the valence-band top, the study from r²SCAN's energies, in HSE06's gap of 3.1 eV, has (+6/+5) at 1.96 eV; (+5/+4) not settled; (+4/+3) not settled; (+3/+2) not settled; (+2/+1) not settled; (+1/0) not settled. That puts (+6/+5) 1.12 eV below HSE06's conduction-band bottom. That study's energy at a charge of +5 isn't plain r²SCAN's, whose self-interaction tends to spread a carrier. The trapped electron's energy is taken from its orbital, as calculated in the same structure without that carrier. Not all of that study's levels are settled.", "At a charge of +3, with one unpaired electron and 73% of the atoms' spin on one Mo, it has 6 O at 1.89 to 2.24 Å. At a charge of +5, with one unpaired electron and 66% of the atoms' spin on one Mo, it has 5 O at 1.76 to 2.11 Å, and one O atom has moved 1.0 Å towards it. At a charge of +6, it has 5 O at 1.75 to 2.09 Å, and one O atom has moved 1.0 Å towards it.", "At a charge of +3, DD-RSH-CAM leaves a force of 3.4 eV/Å, net of any in the perfect cell, on an atom, so that state might gain up to some tenths of an eV by relaxing. With self-interaction taken out, the study in r²SCAN traps an electron 1.12 eV from the conduction-band bottom, at a charge of +5. Methods can differ by half an eV or more on such a carrier, even on one structure.", "Where Mo has a partly filled d or f shell, its levels are less sure, since its structures and spins are r²SCAN's, and a hybrid too can misplace such a shell. At a charge of +6 the correction for the cell's size is 2.6 eV. It takes the charge as a point, and hasn't been tested here at so high a charge, so what rests on that state is less sure than usual."]}, "run_times": {"this_property": ["Our DFT code, r²SCAN DFPT permittivity and Born charges with their ground state (16 atoms, 72 k-points, further k-points of its own for the field's response): 15 s on 16 vCPUs (AMD EPYC).", "Our DFT code, RPA@r²SCAN dielectric matrix at one q-point with its ground state (16 atoms, 2 k-points, 905 empty bands, 150 eV screening cutoff): 15 s on 16 vCPUs (AMD EPYC).", "Our DFT code, DD-RSH-CAM single point (16 atoms, 54 k-points): 57 s on 16 vCPUs (AMD EPYC).", "Our DFT code, DD-RSH-CAM's screened stand-in single point with band energies (16 atoms, 54 k-points, bands at 3 k-points): 1.8 min on 16 vCPUs (AMD EPYC).", "Our DFT code, r²SCAN single point (16 atoms, 48 k-points): 8 s on 4 vCPUs (AMD EPYC).", "Our DFT code, HSE06 single point with band energies (16 atoms, 54 k-points, bands at 3 k-points): 83 s on 16 vCPUs (AMD EPYC).", "Our DFT code, r²SCAN single point with band energies (16 atoms, 96 k-points, bands at 4 k-points): 16 s on 4 vCPUs (AMD EPYC).", "Our DFT code, r²SCAN DFPT Γ-point phonons, permittivity and Born charges with their ground state (16 atoms, 72 k-points, further k-points of its own for the field's response): 51 s on 16 vCPUs (AMD EPYC).", "Our DFT code, r²SCAN DFPT Γ-point phonons with their ground state (16 atoms, 280 k-points): 91 s on 16 vCPUs (AMD EPYC).", "pydefect, finite-size charge corrections, 34 runs: 2 to 8 s each on 4 vCPUs (AMD EPYC), summing to 1.9 min.", "Its runs, timed or not, include those on the perfect crystal, and the semilocal search for the defect's structures."]}}